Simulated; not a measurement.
{"formula": "LaZnAsSe", "space_group": "R-3m", "property": "spin–orbit splittings at the band edges", "method": {"name": "r²SCAN with spin–orbit coupling", "program": "dft", "known_error": "In our tests on 11 semiconductors with no atom heavier than tellurium, r²SCAN's split-off energies were typically 5% under the measured ones (in Carrier and Wei, arXiv:cond-mat/0403409), while its gaps are usually too narrow, and its spin splittings have had only one test against measurement (Sakano et al., arXiv:1205.3005)."}, "notes": ["The bands, and so the gap, were made self-consistent with spin–orbit coupling, with no atom moved.", "The crystal has an inversion, which with time reversal keeps every level twofold, so no band's spins are split.", "Coordinates of k are in the reciprocal axes of the conventional cell."], "caution": "The crystal's structure or ground state is in some doubt; see the notes after the results.", "values": {"r²SCAN_gap_without_the_coupling_eV": 0.5, "r²SCAN_gap_with_the_coupling_eV": 0.43, "valence_top_at": "Γ", "conduction_bottom_at": "zone-boundary point k = (0, 0, 1.5)", "valence_spin_splitting_meV": 0, "valence_spin_splitting_coefficient_α_eV_Å": 0, "conduction_spin_splitting_meV": 0, "conduction_spin_splitting_coefficient_α_eV_Å": 0}, "structure": {"cell": {"a": 4.312, "c": 39.488}, "sites": [["La", "6c", 0, 0, 0.093], ["Zn", "6c", 0, 0, 0.3096], ["As", "6c", 0, 0, 0.3745], ["Se", "6c", 0, 0, 0.2048]], "relaxed_in": "r²SCAN+rVV10", "starting_structure": "a calculated one from the Alexandria database"}, "ground_state": {"method": "r²SCAN+rVV10", "program": "dft", "energy_above_hull_meV_per_atom": 128, "magnetic_order": "none"}, "notes_on_the_results": {"notes": ["Without the coupling, neither edge is a threefold level that lies clear of the other bands, so no split-off energy is given.", "The remaining notes are on the crystal's structure and ground state.", "In r²SCAN+rVV10, a gap as narrow as this crystal's is often half the real one, or less."]}, "run_times": {"this_property": ["r²SCAN single point, 2 runs (8 atoms): 6 s (64 k-points) and 11 s (196 k-points) on 4 vCPUs (AMD EPYC).", "r²SCAN single point with band energies, 3 runs (8 atoms, 98 k-points): from 10 s (bands at 13 k-points) to 19 s (bands at 88 k-points) on 4 vCPUs (AMD EPYC), summing to 39 s.", "r²SCAN+SOC single point with band energies (8 atoms, 100 k-points, with a search for the band edges over many further k-points): 15 s on 16 vCPUs (AMD EPYC).", "Together these used 7.7 vCPU-minutes."]}}